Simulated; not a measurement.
{"formula": "Sc2HfGe2", "space_group": "P4/mbm", "property": "Bader charges", "method": {"name": "r²SCAN, with Bader's analysis of the density", "program": "our DFT code", "known_error": "In our tests on over 100 crystals, our DFT code's and VASP's mean charges of an element differed by 0.01 e in the median, and by about 0.3 e at most, in perchlorates, where our DFT code's match a calculation with all the electrons."}, "notes": ["A Bader charge is not an oxidation state: in a salt it's usually smaller, and in an alloy it also counts how the atoms share the space.", "Our own script averages the atoms' charges, and gives any maximum of the density on a bond between two like atoms of a non-metal or metalloid to those atoms.", "Electrons between the atoms, as in an electride, count as an atom's unless the density has a maximum there.", "The values leave out spin–orbit coupling."], "values": {"mean_charges_e": {"Sc": 1.48, "Hf": 0.68, "Ge": -1.82}, "mean_basin_volumes_Å3": {"Sc": 11.8, "Hf": 21.7, "Ge": 26.5}}, "structure": {"cell": {"a": 7.135, "c": 3.868}, "sites": [["Sc", "4g", 0.1681, 0.6681, 0], ["Hf", "2b", 0, 0, 0.5], ["Ge", "4h", 0.3641, 0.8641, 0.5]], "relaxed_in": "r²SCAN", "starting_structure": "a calculated one from the Alexandria database"}, "ground_state": {"method": "r²SCAN", "program": "our DFT code", "energy_above_hull_meV_per_atom": 96, "magnetic_order": "none"}, "run_times": {"this_property": ["Our DFT code, r²SCAN single point with Bader charges (10 atoms, 448 k-points): 34 s on 4 vCPUs (AMD EPYC)."]}}